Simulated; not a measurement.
{"formula": "LaTi2Ir2", "space_group": "I4/mmm", "property": "plasma frequency and Fermi velocity", "method": {"name": "r²SCAN", "program": "The DFT code and BoltzTraP2 26.3.1", "known_error": "In our tests on 28 metals, its plasma frequencies missed the measured ones by 13% in the median and were mostly too high, most of all in the magnets Fe and FeSn, at 1.7 and 2.6 times the measured."}, "notes": ["BoltzTraP2 interpolated the bands from 1224 irreducible k-points. The sums over the Fermi surface are at 300 K, without spin–orbit coupling. The plasma frequency is Drude's, unscreened. All electrons are taken to have one mean free path λ, which isn't calculated. Correlations that make electrons heavier are left out."], "values": {"plasma_frequency_eV": 3.43, "rms_fermi_velocity_1e5_m_per_s": 3.14, "resistivity_times_mean_free_path_1e-16_ohm_m2": 14.1, "lowest_plasma_frequency_eV": 2.86, "highest_plasma_frequency_eV": 3.68, "resistivity_times_mean_free_path_along_best_axis_1e-16_ohm_m2": 12.5, "resistivity_times_mean_free_path_along_worst_axis_1e-16_ohm_m2": 19.0}, "structure": {"cell": {"a": 4.302, "c": 10.825}, "sites": [["La", "2a", 0, 0, 0], ["Ti", "4d", 0, 0.5, 0.25], ["Ir", "4e", 0, 0, 0.376]], "relaxed_in": "r²SCAN", "starting_structure": "a calculated one from the Open Quantum Materials Database"}, "ground_state": {"method": "r²SCAN", "program": "dft", "energy_above_hull_meV_per_atom": 0, "magnetic_order": "none"}, "notes_on_the_results": {"notes": ["The plasma frequency is 3.68 eV in the ab plane and 2.86 along c, with a root mean square of 3.43. On their own k-mesh, these sums have 0.92 states per eV and atom at the Fermi level.", "The resistivity times λ is 12.5 × 10⁻¹⁶ Ω m² in the ab plane and 19.0 along c, with a harmonic mean of 14.1."]}, "run_times": {"this_property": ["r²SCAN single point with band energies, 5 runs (5 atoms, 512 k-points): from 15 s (bands at 89 k-points) to 26 s (bands at 320 k-points) on 4 vCPUs (AMD EPYC), summing to 1.7 min.", "r²SCAN single point with band energies, 2 runs (5 atoms, 512 k-points): 10 s (bands at 444 k-points) and 15 s (bands at 1,224 k-points) on 16 vCPUs (AMD EPYC).", "BoltzTraP2, band interpolation and Boltzmann transport, 4 runs (5 atoms, 5 bands): from 4 s (180 irreducible k-points) to 15 s (1,224 irreducible k-points) on 4 vCPUs (AMD EPYC), summing to 30 s.", "Together these used 15 vCPU-minutes."]}}